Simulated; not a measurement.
{"formula": "Zn4B6O13", "space_group": "I-43m", "property": "point defect", "of": {"defect": "Si on B's site"}, "method": {"name": "HSE06 supercell at one k-point, with the atoms held where r²SCAN left them after a search in PBEsol, and corrected for its size", "program": "VASP 6.6.1, with our DFT code for the band gap and the permittivities, and pydefect 0.10.1 for the correction"}, "notes": ["Charges from +1 to −1 were calculated, in a supercell of 92 atoms whose images lie 10.6 Å apart. There, at one mean-value k-point, away from Γ, VASP relaxed eleven defect structures with PBEsol, and then, with r²SCAN, the best at each charge that the defect held. A relaxation stops, often at its first step in the second functional, once it is predicted to gain under 4 meV more in the first or 8 meV in the second, and that gain is counted. One that runs out of steps may have up to 50 meV left. The size correction (after Kumagai and Oba) uses a static permittivity of 7.3.", "Only the nearest neighbours are listed, so longer bonds may be left out.", "The remaining notes are on the crystal's structure and ground state.", "The gap in r²SCAN is typically 20 to 30% too narrow, by our tests."], "caution": "Some of these results are doubtful; see the notes after them.", "values": {"host_band_gap_eV": 5.48, "stable_charges": null, "transition_levels": [{"charges": "+1/-1", "above_valence_band_eV": null, "below_conduction_band_eV": null}]}, "structure": {"cell": {"a": 7.462}, "sites": [["Zn", "8c", 0.1527, 0.1527, 0.1527], ["B", "12d", 0.25, 0.5, 0], ["O", "2a", 0, 0, 0], ["O", "24g", 0.14, 0.14, 0.4151]], "relaxed_in": "r²SCAN", "starting_structure": "a measured one from the Crystallography Open Database"}, "ground_state": {"method": "r²SCAN", "program": "our DFT code", "energy_above_hull_meV_per_atom": 0, "magnetic_order": "none"}, "notes_on_the_results": {"notes": ["VASP then ran HSE06 on three of the defect's structures and on the perfect cell, with the atoms held. Those are the states that were stable in r²SCAN or might become so, and the hybrid hasn't tested any other charge. The valence-band top is the perfect cell's highest level, moved by r²SCAN's step from its k-point to the true top, and the gap of 5.5 eV is HSE06's by our DFT code.", "As the Fermi level rises through the gap, the defect's charge seems to go from +1 to −1. (+1/−1) isn't settled: at a charge of 0, the study in r²SCAN, with self-interaction taken out, traps its electron, and the hybrid binds it less than that study does, and by under 0.6 eV if at all, on a structure from that study. Whatever that state's energy, the charges +1 and −1 cross 5.19 eV above the valence-band top and 0.29 eV below the conduction-band bottom, so the donor level is at least that deep. The charge of −1 may not be stable at all, since the state at a charge of 0 may lie lower.", "Counting from the valence-band top, the study from r²SCAN's energies, in the same gap, has (+1/0) at 4.90 eV; (0/−1) unsettled at 5.18 eV. That study's energy at a charge of 0 isn't plain r²SCAN's, whose self-interaction tends to spread a carrier. The trapped electron's energy is taken from its orbital, as calculated in the same structure without that carrier. Not all of that study's levels are settled.", "At a charge of +1, it has 4 O at 1.60 Å, where B had 4 O at 1.47 Å. At a charge of −1, it has 4 O at 1.61 Å, where B had 4 O at 1.47 Å, and one O atom has moved 1.4 Å away from the defect's site.", "With self-interaction taken out, the study in r²SCAN traps an electron 0.58 eV from the conduction-band bottom, at a charge of 0. Methods can differ by half an eV or more on such a carrier, even on one structure.", "These further numbers aren't settled. A state at a charge of 0 isn't counted, since a carrier is bound less than in r²SCAN with its self-interaction taken out. If it is counted, then by HSE06's own states, at +1, 0 and −1, (+1/0) lies 0.05 eV inside the conduction band.", "HSE06 often makes so wide a gap too narrow, by a few tenths of an eV or, in the widest, by over 2 eV, so levels may lie further from one edge or both than is given, and one just inside the true gap may be missed."], "on_the_method": {"known_error": "Twenty donors' levels were 0.13 eV from measured ones on average, but the eight deeper than 0.1 eV were 0.3 off and the worst 1.2."}}, "run_times": {"this_property": ["Our DFT code, r²SCAN single point (23 atoms, 4×4×4 k-mesh): 10 s on 4 vCPUs (AMD EPYC).", "Our DFT code, HSE06 single point with band energies (23 atoms, 3×3×3 k-mesh, bands at 1 k-point): 18 s on 16 vCPUs (AMD EPYC).", "Our DFT code, r²SCAN single point with band energies (23 atoms, 5×5×5 k-mesh, bands at 4 k-points): 12 s on 4 vCPUs (AMD EPYC).", "Our DFT code, r²SCAN DFPT Γ-point phonons, permittivity and Born charges with their ground state (23 atoms, 4×4×4 k-mesh, further k-points of its own for the field's response): 81 s on 4 vCPUs (AMD EPYC 9R45).", "pydefect, finite-size charge corrections, 15 runs: 2 to 6 s each on 4 vCPUs (AMD EPYC), summing to 38 s.", "Its runs, timed or not, include those on the perfect crystal, and the semilocal search for the defect's structures."]}}